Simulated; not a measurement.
{"formula": "Zr2CoZn", "space_group": "Amm2", "property": "orbital make-up of the electronic states", "method": {"name": "r²SCAN, with Löwdin's projections of the states", "program": "our DFT code", "known_error": "In our tests on 61 crystals, our DFT code and VASP agreed within 0.05 eV on a centre and 1 point on a share nine times in ten, but another choice of orbitals often changes a share by 10 to 60% of itself, and typically moves a centre by 0.1 eV, or by 0.3 for an early metal's d and 0.7 for a metal's p."}, "notes": ["Our DFT code projects the states on free atoms' orbitals, made orthogonal by Löwdin's method, and our own script averages over energy, so counts and shares are approximate.", "A shell's centre is the mean energy of the middle 80% of its filled states, over all its element's atoms, and its marks are the means around their 10% and 90% points. Its count includes its share of the bonds, so a formally empty shell has one too.", "In our tests against measurement (in arXiv:1505.05245 and arXiv:2007.11150), r²SCAN put the d states of Zn and Cd 1.6 to 3.2 eV too high.", "Energies are from the Fermi level, and states are counted down to −12 eV, or −17 for Zr 4d and Zn 3d. A shell may have gaps between its marks, so its centre is a mean and needn't be a level. Weight in a distant band can pull a mark far out, and the centre too.", "Densities of states are of both spins, and are converged to about 5%, except beside narrow peaks and in dips. Those at the Fermi level are averaged over about 0.1 eV, so beside a steep edge they take in its tail.", "The rest of the states lies in shells that aren't named, such as most elements' outer s, or in no orbital, as between the atoms. Most metals' empty p shells aren't projected on, so their neighbours' counts and shares take in part of that weight.", "The remaining notes are on the crystal's structure and ground state.", "r²SCAN puts the magnetic metals Cr, Fe and Co too low in energy beside many of their compounds, so one that has been made can seem unstable, most of all where that element is among its competing phases.", "r²SCAN can give a metal moments that are too large, or that the real one lacks, and can choose the wrong order."], "values": {"filled_shells": {"Zr 4d": {"electrons_per_atom": 3.3, "centre_eV": -1.78, "lower_mark_eV": -4.3, "upper_mark_eV": -0.3}, "Co 3d": {"electrons_per_atom": 7.8, "centre_eV": -2.13, "lower_mark_eV": -3.2, "upper_mark_eV": -1.0}, "Zn 3d": {"electrons_per_atom": 9.9, "centre_eV": -7.39, "lower_mark_eV": -7.5, "upper_mark_eV": -7.3}}, "states_at_the_fermi_level_per_eV_per_atom": 0.89, "mean_states_per_eV_per_atom_in_ranges_from_the_fermi_level": {"−1.5 to 0 eV": 0.97, "−0.3 to 0 eV": 0.8, "0 to 0.3 eV": 0.71, "0 to 1.5 eV": 0.84}, "shares_at_the_fermi_level_percent": {"Zr 4d": 63, "Co 3d": 16, "Zn 3d": 1, "the rest": 20}, "states_at_the_fermi_level_per_eV_per_atom_of_its_element": {"Zr 4d": 1.12, "Co 3d": 0.56, "Zn 3d": 0.03}}, "structure": {"cell": {"a": 4.173, "b": 3.308, "c": 10.246}, "sites": [["Zr", "2a", 0, 0, 0], ["Zr", "2b", 0.5, 0, 0.2906], ["Co", "2a", 0, 0, 0.7296], ["Zn", "2b", 0.5, 0, 0.5714]], "relaxed_in": "r²SCAN", "starting_structure": "a calculated one from the Alexandria database"}, "ground_state": {"method": "r²SCAN", "program": "our DFT code", "energy_above_hull_meV_per_atom": 101, "magnetic_order": "antiferromagnetic"}, "notes_on_the_results": {"notes": ["Within 1.5 eV of the Fermi level the density of states, per eV and atom and averaged over about 0.1 eV, is highest (1.66) at the lower end of that range. Within 1.5 eV of the Fermi level it is lowest (0.62) at +0.25 eV."]}, "run_times": {"this_property": ["Our DFT code, r²SCAN single point with density of states (8 atoms, 11×11×11 k-mesh, 21×21×21 k-mesh for the density of states, spin-polarised): 3.8 min on 16 vCPUs (Intel Xeon)."]}}